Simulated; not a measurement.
{"material": "amorphous Ga₀.₈Si₀.₂O₁.₃₇N₀.₁₅ on GaN", "family": "amorphous insulators on GaN and silicon carbide", "design": {"channel": "GaN", "host": "Ga", "guest": "Si", "share": 0.2, "nitrogen": 0.1}, "what": "one cell of amorphous Ga₀.₈Si₀.₂O₁.₃₇N₀.₁₅", "formula": "Ga40N8O68Si10", "method": "Quenched from the melt with the learned potential PET-MAD, which also gave the vibrations, and relaxed with its cell in r²SCAN (our DFT code). The gap with vibrations is from one snapshot, so its difference from the gap at rest is noisy. A gap is at Γ. It passes over one filled level for every 20 anions, and up to as many empty ones that are spread over fewer than ten atoms. The optical permittivity is from r²SCAN in VASP.", "check_against_measurements": {"summary": "Barriers for holes were compared with 18 photoemission values from three groups, mostly of simple oxides on GaN. A change of insulator within one group's values was 0.63 eV off, against 1.03 eV for predicting no change, but among the metal oxides alone it was hardly better than predicting no change. Barriers for electrons failed the same check (1.6 eV off, no better than no change), and oxynitrides, the interface's own dipole and the other properties are unchecked.", "properties": {"barrier for holes": {"bar": "missed, with an error in a change of 0.63 eV, where 0.5 was allowed and predicting no change gives 1.03", "least_change_taken_as_resolved": "0.65 eV"}}, "failed": {"barrier for electrons": "an error in a change of 1.63 eV, against a bar of 0.50 and 1.60 for predicting no change"}}, "known_limit": "Against 12 measured cases on GaN and SiC, ten of this method's conduction edges were within about 0.8 eV, as often high as low. MgO's was about 3 eV too low, and that of an oxide of Al and Ti 1.5 eV too high. So a change in the barrier for electrons between insulators was no better than predicting none.", "caveats": ["By our own rule, a cell is partly crystallised if its cations' strongest Bragg peak is over half a perfect crystal's. Glassy ones have 0.15 to 0.4 of it, and some lie between.", "The hybrid's gaps of these glasses can miss those of real films by about 2 eV either way. Silica's is 9.9 eV against a measured 8.9 (Afanas'ev and Stesmans, 2000), and MgO's barriers on GaN are 2.3 eV for holes and 0.1 for electrons, against a measured 1.2 and 2.8 (Supardan and colleagues, 2019)."], "quench_ps": 14.7, "partly_crystallised": false, "density_g_cm3": 3.927, "optical_permittivity_zz": 2.942, "gap_ev": {"r2scan": 2.952, "hse06": 3.955, "dielectric_dependent_pbe0": 5.515, "dielectric_dependent_pbe0_with_vibrations": 5.305}, "cations": {"Ga": {"anions_around": 4.225, "median_bond_angstrom": 1.886}, "Si": {"anions_around": 4.0, "median_bond_angstrom": 1.633}}, "largest_force_left_ev_angstrom": 0.04, "structure_from_learned_potential": {"lattice_angstrom": [[12.228, 0.0, 0.0], [0.0, 12.228, 0.0], [0.0, 0.0, 12.228]], "sites_fractional": [["Si", 0.6961, 0.617, 0.8919], ["O", 0.0648, 0.5723, 0.1859], ["N", 0.5611, 0.3311, 0.8477], ["O", 0.3759, 0.8808, 0.3423], ["O", 0.8559, 0.3043, 0.8587], ["O", 0.5729, 0.6218, 0.834], ["O", 0.3031, 0.4409, 0.4717], ["Ga", 0.9369, 0.1775, 0.8108], ["O", 0.9826, 0.3272, 0.0656], ["O", 0.2101, 0.5784, 0.8592], ["O", 0.6755, 0.1516, 0.3901], ["N", 0.6345, 0.0988, 0.1648], ["O", 0.7817, 0.5824, 0.5421], ["O", 0.6577, 0.4642, 0.6896], ["Ga", 0.3854, 0.1076, 0.8904], ["O", 0.4094, 0.4835, 0.9183], ["Ga", 0.5519, 0.4309, 0.3276], ["Ga", 0.5933, 0.0568, 0.4695], ["Si", 0.0781, 0.6467, 0.6334], ["Si", 0.6158, 0.6768, 0.265], ["O", 0.1081, 0.7752, 0.6697], ["Ga", 0.2363, 0.8227, 0.3448], ["Ga", 0.9335, 0.0021, 0.0355], ["Ga", 0.4805, 0.8168, 0.4289], ["Ga", 0.7113, 0.3523, 0.9073], ["Si", 0.71, 0.8363, 0.012], ["Ga", 0.7489, 0.9004, 0.4448], ["O", 0.1984, 0.7465, 0.2137], ["O", 0.4285, 0.28, 0.6272], ["Ga", 0.9854, 0.368, 0.9152], ["Ga", 0.4313, 0.9786, 0.6489], ["Ga", 0.029, 0.832, 0.7905], ["O", 0.4103, 0.6574, 0.4524], ["O", 0.2677, 0.5664, 0.1039], ["Si", 0.1886, 0.6109, 0.1982], ["Si", 0.7273, 0.266, 0.3529], ["Ga", 0.6726, 0.3834, 0.5628], ["O", 0.5075, 0.702, 0.1995], ["O", 0.8867, 0.601, 0.3603], ["O", 0.4283, 0.836, 0.5702], ["Ga", 0.2702, 0.5999, 0.4723], ["O", 0.5102, 0.0544, 0.9597], ["Ga", 0.8451, 0.8281, 0.224], ["N", 0.2022, 0.5917, 0.6083], ["Si", 0.0734, 0.6045, 0.8683], ["O", 0.8297, 0.7831, 0.4685], ["Ga", 0.8182, 0.9625, 0.8093], ["N", 0.0122, 0.5108, 0.9484], ["O", 0.7047, 0.9099, 0.9026], ["O", 0.7267, 0.2876, 0.0472], ["Ga", 0.5438, 0.6044, 0.4958], ["Ga", 0.3331, 0.9955, 0.2444], ["O", 0.6375, 0.322, 0.2674], ["Ga", 0.2599, 0.5102, 0.7251], ["Ga", 0.2802, 0.4189, 0.325], ["O", 0.5991, 0.7098, 0.3932], ["O", 0.0583, 0.7321, 0.8991], ["O", 0.4706, 0.2865, 0.0835], ["O", 0.7075, 0.0588, 0.7665], ["Ga", 0.9867, 0.4864, 0.0976], ["O", 0.4693, 0.0684, 0.5396], ["O", 0.0705, 0.252, 0.8538], ["Ga", 0.0944, 0.866, 0.1734], ["Ga", 0.4547, 0.7893, 0.0925], ["O", 0.3405, 0.7397, 0.7391], ["O", 0.7623, 0.3491, 0.4469], ["O", 0.0297, 0.5856, 0.7419], ["O", 0.6614, 0.2403, 0.6274], ["Ga", 0.6081, 0.2424, 0.1306], ["Ga", 0.8606, 0.2666, 0.1228], ["O", 0.8789, 0.1067, 0.1247], ["O", 0.7799, 0.6508, 0.7952], ["O", 0.2119, 0.1417, 0.7428], ["O", 0.4774, 0.1026, 0.7621], ["O", 0.3934, 0.1267, 0.234], ["Ga", 0.3632, 0.2654, 0.1952], ["O", 0.7397, 0.714, 0.2237], ["O", 0.5983, 0.8651, 0.0783], ["Ga", 0.3715, 0.8373, 0.86], ["O", 0.2324, 0.5652, 0.3195], ["Ga", 0.491, 0.7539, 0.6963], ["O", 0.8901, 0.8553, 0.7492], ["O", 0.4223, 0.3931, 0.2722], ["Ga", 0.2582, 0.7946, 0.619], ["O", 0.5991, 0.9161, 0.4081], ["O", 0.5921, 0.6789, 0.6178], ["O", 0.4116, 0.5042, 0.6862], ["Si", 0.2091, 0.0108, 0.7619], ["O", 0.9883, 0.6503, 0.5382], ["Ga", 0.4277, 0.3353, 0.9432], ["O", 0.6426, 0.5438, 0.2687], ["O", 0.9842, 0.804, 0.247], ["Ga", 0.7677, 0.0757, 0.229], ["N", 0.3105, 0.2385, 0.9103], ["O", 0.9029, 0.1416, 0.6739], ["Ga", 0.5854, 0.9966, 0.8353], ["O", 0.8006, 0.9495, 0.3058], ["O", 0.1889, 0.9484, 0.2685], ["N", 0.3758, 0.7433, 0.9759], ["O", 0.2154, 0.3691, 0.7497], ["O", 0.8511, 0.462, 0.1595], ["O", 0.7099, 0.707, 0.9902], ["O", 0.9015, 0.0563, 0.8983], ["O", 0.0926, 0.967, 0.7928], ["Ga", 0.7183, 0.6038, 0.6722], ["Ga", 0.5366, 0.0089, 0.1034], ["O", 0.2711, 0.9521, 0.6567], ["Ga", 0.8009, 0.5574, 0.2542], ["Ga", 0.5338, 0.2393, 0.7188], ["O", 0.4079, 0.9321, 0.128], ["Ga", 0.3219, 0.6, 0.9683], ["O", 0.2974, 0.9821, 0.8643], ["N", 0.4956, 0.8891, 0.772], ["O", 0.7151, 0.497, 0.9407], ["Si", 0.8706, 0.6573, 0.4775], ["O", 0.8202, 0.8811, 0.0774], ["O", 0.727, 0.013, 0.5448], ["Si", 0.2072, 0.2564, 0.8136], ["N", 0.5512, 0.4513, 0.4816], ["Ga", 0.7616, 0.1262, 0.6393], ["Ga", 0.4181, 0.4062, 0.5614], ["O", 0.8244, 0.2275, 0.2699], ["O", 0.2292, 0.3158, 0.2341], ["Ga", 0.5212, 0.4826, 0.7953], ["O", 0.0637, 0.9414, 0.0529], ["O", 0.2144, 0.7588, 0.4733]]}, "structure_after_r2scan": {"lattice_angstrom": [[11.88, -0.056, -0.118], [-0.056, 12.096, 0.16], [-0.118, 0.16, 12.568]], "sites_fractional": [["Si", 0.6997, 0.62, 0.8861], ["O", 0.0627, 0.5845, 0.175], ["N", 0.5602, 0.3271, 0.8474], ["O", 0.3764, 0.8839, 0.346], ["O", 0.8532, 0.3016, 0.8662], ["O", 0.5727, 0.6288, 0.8238], ["O", 0.295, 0.4443, 0.472], ["Ga", 0.9347, 0.1795, 0.8125], ["O", 0.9878, 0.3286, 0.0682], ["O", 0.2112, 0.5768, 0.8605], ["O", 0.6673, 0.15, 0.3911], ["N", 0.6305, 0.0992, 0.1691], ["O", 0.7756, 0.5786, 0.5384], ["O", 0.6614, 0.4616, 0.6883], ["Ga", 0.3834, 0.1051, 0.8879], ["O", 0.4134, 0.4844, 0.9156], ["Ga", 0.5507, 0.4291, 0.3341], ["Ga", 0.5944, 0.0534, 0.4769], ["Si", 0.0779, 0.6438, 0.6321], ["Si", 0.6148, 0.677, 0.2677], ["O", 0.1014, 0.7752, 0.6614], ["Ga", 0.2311, 0.8262, 0.3422], ["Ga", 0.9323, 0.0077, 0.0366], ["Ga", 0.4755, 0.8117, 0.4366], ["Ga", 0.7094, 0.3481, 0.9125], ["Si", 0.7123, 0.8352, 0.0124], ["Ga", 0.7539, 0.8991, 0.4462], ["O", 0.2078, 0.7525, 0.2079], ["O", 0.4216, 0.2826, 0.6317], ["Ga", 0.9875, 0.3655, 0.9204], ["Ga", 0.4296, 0.969, 0.6499], ["Ga", 0.0236, 0.8309, 0.7776], ["O", 0.4152, 0.6572, 0.4509], ["O", 0.272, 0.568, 0.1049], ["Si", 0.1924, 0.6162, 0.1942], ["Si", 0.727, 0.2627, 0.3554], ["Ga", 0.676, 0.3822, 0.5625], ["O", 0.5012, 0.706, 0.2067], ["O", 0.8842, 0.5933, 0.3606], ["O", 0.4199, 0.8275, 0.5748], ["Ga", 0.2673, 0.604, 0.4684], ["O", 0.512, 0.0504, 0.9569], ["Ga", 0.8468, 0.8289, 0.2267], ["N", 0.2117, 0.6028, 0.6101], ["Si", 0.0716, 0.6034, 0.8635], ["O", 0.8389, 0.7799, 0.4638], ["Ga", 0.8189, 0.9615, 0.811], ["N", 0.0072, 0.5123, 0.9457], ["O", 0.7068, 0.9128, 0.9063], ["O", 0.7227, 0.2924, 0.054], ["Ga", 0.5555, 0.6052, 0.4966], ["Ga", 0.3388, 0.9996, 0.2469], ["O", 0.6365, 0.3232, 0.2701], ["Ga", 0.2657, 0.5173, 0.7296], ["Ga", 0.2721, 0.42, 0.3284], ["O", 0.6086, 0.7081, 0.3922], ["O", 0.0552, 0.7324, 0.8867], ["O", 0.4631, 0.2931, 0.0866], ["O", 0.7078, 0.058, 0.7617], ["Ga", 0.9894, 0.4886, 0.0926], ["O", 0.4722, 0.0674, 0.55], ["O", 0.0709, 0.2533, 0.8552], ["Ga", 0.099, 0.8717, 0.1683], ["Ga", 0.4469, 0.7907, 0.097], ["O", 0.3413, 0.7323, 0.7465], ["O", 0.7633, 0.3452, 0.4474], ["O", 0.032, 0.5799, 0.7389], ["O", 0.6609, 0.2393, 0.6275], ["Ga", 0.6023, 0.2456, 0.1382], ["Ga", 0.861, 0.2741, 0.1301], ["O", 0.8806, 0.1109, 0.1251], ["O", 0.7878, 0.6475, 0.7926], ["O", 0.2099, 0.1442, 0.7414], ["O", 0.4745, 0.1014, 0.7641], ["O", 0.3899, 0.1365, 0.2449], ["Ga", 0.3544, 0.2728, 0.1974], ["O", 0.7407, 0.712, 0.2202], ["O", 0.5988, 0.8607, 0.0766], ["Ga", 0.3717, 0.8342, 0.8581], ["O", 0.2298, 0.569, 0.3157], ["Ga", 0.4984, 0.7407, 0.7099], ["O", 0.8795, 0.8565, 0.74], ["O", 0.4166, 0.3944, 0.2783], ["Ga", 0.2614, 0.7823, 0.6178], ["O", 0.5978, 0.9115, 0.4225], ["O", 0.5979, 0.6823, 0.6165], ["O", 0.417, 0.5071, 0.6852], ["Si", 0.2063, 0.0106, 0.7571], ["O", 0.9893, 0.6337, 0.5361], ["Ga", 0.4282, 0.3341, 0.9434], ["O", 0.6399, 0.5422, 0.2695], ["O", 0.9911, 0.8095, 0.2483], ["Ga", 0.7704, 0.0759, 0.2281], ["N", 0.3097, 0.2366, 0.908], ["O", 0.9077, 0.1527, 0.6767], ["Ga", 0.5842, 0.9967, 0.8332], ["O", 0.7977, 0.9469, 0.3062], ["O", 0.1882, 0.9546, 0.2653], ["N", 0.3784, 0.7434, 0.9766], ["O", 0.2156, 0.3739, 0.7489], ["O", 0.8544, 0.4575, 0.1618], ["O", 0.7157, 0.7068, 0.9829], ["O", 0.9008, 0.0565, 0.8993], ["O", 0.0844, 0.9688, 0.7844], ["Ga", 0.7254, 0.6021, 0.6709], ["Ga", 0.5417, 0.0066, 0.0969], ["O", 0.2676, 0.949, 0.6586], ["Ga", 0.801, 0.5529, 0.2513], ["Ga", 0.5328, 0.2379, 0.719], ["O", 0.4065, 0.936, 0.1311], ["Ga", 0.3251, 0.5981, 0.9698], ["O", 0.2941, 0.9778, 0.8601], ["N", 0.4989, 0.8839, 0.7707], ["O", 0.7071, 0.4969, 0.9345], ["Si", 0.8703, 0.6501, 0.4729], ["O", 0.8228, 0.8817, 0.0805], ["O", 0.7387, 0.0131, 0.543], ["Si", 0.2072, 0.2579, 0.8109], ["N", 0.5508, 0.4503, 0.4832], ["Ga", 0.7652, 0.1249, 0.6376], ["Ga", 0.4145, 0.4097, 0.5629], ["O", 0.8251, 0.2252, 0.2736], ["O", 0.2168, 0.3233, 0.2342], ["Ga", 0.5269, 0.4795, 0.7933], ["O", 0.0665, 0.9453, 0.0484], ["O", 0.2096, 0.7573, 0.4666]]}, "run_times": ["r²SCAN and HSE06 on the channel's crystal in our DFT code (4 atoms): 11 s on 16 vCPUs (Intel Xeon).", "melt, quench and vibrations of the glass with PET-MAD, 6 runs (126 atoms): 2,310 to 6,948 s each on 4 vCPUs (AMD EPYC).", "r²SCAN relaxation of the glass in our DFT code, 6 runs (126 atoms): 260 to 411 s each on 16 vCPUs (Intel Xeon).", "levels of the glass in our DFT code, once with HSE06 and twice with dielectric-dependent PBE0, 6 runs (126 atoms): 639 to 1,216 s each on 16 vCPUs (Intel Xeon).", "melt and quench of the insulator on the channel with PET-MAD, 10 runs (303 atoms): 795 to 1,922 s each on 16 vCPUs (AMD EPYC, Intel Xeon).", "r²SCAN relaxation of the stack in our DFT code, 10 runs (393 atoms): 368 to 1,239 s each on 16 vCPUs (Intel Xeon)."]}